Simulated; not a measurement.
{"formula": "BiB3O6", "space_group": "P2_1/c", "property": "point defect", "of": {"defect": "Pb on Bi's site"}, "method": {"name": "HSE06 supercell at one k-point, with the atoms held where r²SCAN left them after a search in PBEsol, and corrected for its size", "program": "VASP 6.6.1, with our DFT code for the band gap and the permittivities, and pydefect 0.10.1 for the correction"}, "notes": ["Charges from +1 to −1 were calculated, in a supercell of 120 atoms whose images lie 8.5 Å apart. There, at one mean-value k-point, away from Γ, VASP relaxed nine defect structures with PBEsol, and then, with r²SCAN, the best at each charge that the defect held. A relaxation stops, often at its first step in the second functional, once it is predicted to gain under 4 meV more in the first or 8 meV in the second, and that gain is counted. One that runs out of steps may have up to 50 meV left. The size correction (after Kumagai and Oba) uses a static permittivity of 11 to 26 by axis.", "Spin–orbit coupling is left out, and could move a level in the 6p shell of Pb by half an eV or more, though hardly one in its 6s shell.", "Only the nearest neighbours are listed, so longer bonds may be left out.", "The remaining notes are on the crystal's structure and ground state.", "With spin–orbit coupling a gap in r²SCAN is usually too narrow, so it needn't be nearer the real one than the gap without."], "caution": "Some of these results are doubtful; see the notes after them.", "structure": {"cell": {"a": 4.263, "b": 11.713, "c": 7.278, "beta": 91.02}, "sites": [["Bi", "4e", 0.1609, 0.1149, 0.3695], ["B", "4e", 0.2, 0.0926, 0.8687], ["B", "4e", 0.3105, 0.6253, 0.4348], ["B", "4e", 0.319, 0.6614, 0.7941], ["O", "4e", 0.1481, 0.6266, 0.6173], ["O", "4e", 0.1929, 0.5296, 0.3215], ["O", "4e", 0.2117, 0.7223, 0.3246], ["O", "4e", 0.2288, 0.5795, 0.9389], ["O", "4e", 0.3441, 0.1581, 0.7258], ["O", "4e", 0.3559, 0.1162, 0.0411]], "relaxed_in": "r²SCAN", "starting_structure": "a calculated one from the Materials Project"}, "values": {"host_band_gap_eV": 4.93, "stable_charges": [1, 0, -1], "transition_levels": [{"charges": "+1/0", "above_valence_band_eV": 0.43, "below_conduction_band_eV": 4.51}, {"charges": "0/-1", "above_valence_band_eV": 0.92, "below_conduction_band_eV": 4.02}]}, "ground_state": {"method": "r²SCAN", "program": "our DFT code", "energy_above_hull_meV_per_atom": 0, "magnetic_order": "none"}, "notes_on_the_results": {"notes": ["VASP then ran HSE06 on four of the defect's structures and on the perfect cell, with the atoms held. Those are the states that were stable in r²SCAN or might become so, and the hybrid hasn't tested any other charge. The valence-band top is the perfect cell's highest level, moved by r²SCAN's step from its k-point to the true top, and the gap of 4.9 eV is HSE06's by our DFT code. These values leave out spin–orbit coupling, which narrows the ground state's gap by 0.54 eV.", "As the Fermi level rises through the gap, the defect's charge goes from +1 to 0, then −1. (+1/0) lies 0.43 eV above the valence-band top and 4.51 eV below the conduction-band bottom. (0/−1) lies 0.92 eV above the valence-band top and 4.02 eV below the conduction-band bottom.", "Counting from the valence-band top, the study from r²SCAN's energies, in the same gap, has (+1/0) at 0.74 eV; (0/−1) at 1.13 eV.", "At a charge of −1, it has 8 O at 2.40 to 2.89 Å, where Bi had 8 O at 2.23 to 2.97 Å. At a charge of 0, with one unpaired electron and 50% of the atoms' spin on one Pb and one O, it has 5 O at 2.29 to 2.49 Å, where Bi had 5 O at 2.23 to 2.54 Å. At a charge of +1, it has 5 O at 2.24 to 2.46 Å, where Bi had 5 O at 2.23 to 2.54 Å.", "In the study in r²SCAN, the last hole at a charge of +1 is bound hardly more deeply, if at all, than one that traps itself in the perfect crystal, which gains 0.61 eV with its self-interaction avoided. So it may belong or pass to the host, and that charge may not be stable. In such a compound of Bi, HSE06's gap may be too wide as well as too narrow, and the levels' depths err with it.", "Another form of this crystal is 4 meV per atom lower, so this one may be unstable to a distortion that this supercell can't hold.", "The remaining notes are on the crystal's structure and ground state.", "Without spin–orbit coupling, a wide gap in r²SCAN of an oxide of Bi is typically within about 10% of the measured edge of absorption."], "on_the_method": {"known_error": "Only two deep acceptors' levels were checked, which were 0.06 and 0.13 eV deeper than measured."}}, "run_times": {"this_property": ["Our DFT code, r²SCAN single point (40 atoms, 24 k-points): 19 s on 4 vCPUs (AMD EPYC).", "Our DFT code, HSE06 single point with band energies (40 atoms, 20 k-points, bands at 4 k-points): 2.9 min on 16 vCPUs (AMD EPYC).", "Our DFT code, r²SCAN single point with band energies (40 atoms, 56 k-points, bands at 4 k-points): 15 s on 16 vCPUs (AMD EPYC).", "Our DFT code, r²SCAN DFPT Γ-point phonons, permittivity and Born charges with their ground state (40 atoms, 24 k-points, further k-points of its own for the field's response): 87 s on 16 vCPUs (AMD EPYC).", "pydefect, finite-size charge corrections, 17 runs: 2 to 6 s each on 4 vCPUs, summing to 58 s.", "Its runs, timed or not, include those on the perfect crystal, and the semilocal search for the defect's structures."]}}